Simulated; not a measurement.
{"formula": "Cd2SnGeP4", "space_group": "I-4", "property": "point defect", "of": {"defect": "Li on Cd's site", "site": ["Cd", "2c", 0, 0.5, 0.25]}, "method": {"name": "r²SCAN supercell at one k-point, searched from several starting structures in PBEsol, corrected for its size, and set against HSE06's band edges", "program": "VASP 6.6.1, with our DFT code for the band edges and the permittivity, and pydefect 0.10.1 for the correction", "known_error": "Twenty-four acceptors' levels were 0.26 eV from measured ones on average, and mostly too deep; formation energies were 0.5 eV off for Schottky and Frenkel pairs, nearly all in halides, and a like calculation of neutral oxygen vacancies was 0.8 eV off."}, "notes": ["Only the nearest neighbours are listed, so longer bonds may be left out."], "caution": "Some of these results are doubtful; see the notes after them.", "values": {"host_band_gap_eV": 1.4, "stable_charges": [0, -1], "transition_levels": [{"charges": "0/-1", "above_valence_band_eV": 0.03, "below_conduction_band_eV": 1.37, "kind": "shallow acceptor"}], "formation_energy_with_fermi_level_at_valence_band_top_eV": {"0": 1.1, "-1": 1.13}, "formation_energy_with_fermi_level_in_mid_gap_eV": 0.43, "growth_for_these_energies": {"favours_the_defect": "most", "chemical_potentials_from_elements_at_0_K_eV": {"Li": -1.16, "Cd": -0.42}, "in_equilibrium_with": ["elemental Ge", "solid CdGeP₂ from the Materials Project", "solid LiP₂ (structure by analogy)"]}}, "structure": {"cell": {"a": 5.845, "c": 11.227}, "sites": [["Cd", "2a", 0, 0, 0], ["Cd", "2c", 0, 0.5, 0.25], ["Sn", "2b", 0, 0, 0.5], ["Ge", "2d", 0, 0.5, 0.75], ["P", "8g", 0.2293, 0.2649, 0.6309]], "relaxed_in": "r²SCAN", "starting_structure": "a calculated one from the Open Quantum Materials Database"}, "ground_state": {"method": "r²SCAN", "program": "our DFT code", "energy_above_hull_meV_per_atom": 4, "magnetic_order": "none"}, "notes_on_the_results": {"notes": ["Charges from +1 to −1 were calculated, in a supercell of 48 atoms whose images lie 10.8 Å apart. There, at one mean-value k-point, away from Γ, VASP relaxed ten defect structures with PBEsol, and then, with r²SCAN, the best at each charge that the defect held. A relaxation stops, often at its first step in the second functional, once it is predicted to gain under 4 meV more in the first or 8 meV in the second, and that gain is counted. One that runs out of steps may have up to 50 meV left. The size correction (after Kumagai and Oba) uses a static permittivity of 13.4. Of two sites it is on the one that is lowest at a charge of −1, by 0.04 eV in PBEsol. Its other charges were started only there, and on another site its levels may differ.", "Aligned by the mean electrostatic potential, HSE06's valence-band top lies 0.25 eV below r²SCAN's, and its conduction-band bottom 0.13 eV above r²SCAN's, whose gap is 1.01 eV with the supercell's settings. These values leave out spin–orbit coupling, which hardly changes the ground state's gap. Unless it is said below, a deep level stays put while those edges move, so its depth changes by that edge's shift.", "The level (0/−1) is shallow: no deeper state of its hole was found by a search that began in PBEsol, and a hydrogen-like model with a calculated band mass of 0.39 free-electron masses binds it by roughly 0.029 eV.", "At a charge of −1, it has 4 P at 2.49 Å, where Cd had 4 P at 2.59 Å.", "These energies put the crystal 4 meV per atom above its competing phases of other formulas, which is within the functional's error, so it is taken as level with them, which narrows the chemical potentials' range or fixes them.", "These numbers aren't settled, and are only for information. With the Fermi level at the valence-band top, the formation energy came out at 2.51 eV at a charge of +1.", "With the Fermi level less than 0.26 eV below the conduction-band bottom its energy is below zero, so it would form until it had pushed the Fermi level back.", "The remaining notes are on the crystal's structure and ground state.", "At its size, the gap in r²SCAN is typically 20 to 40% too narrow, by our tests, and can be under half the real one."]}, "run_times": {"this_property": ["Our DFT code, r²SCAN single point (8 atoms, 4×4×4 k-mesh): 6 s on 4 vCPUs (Intel Xeon 6975P-C).", "Our DFT code, HSE06 single point with band energies (8 atoms, 75 k-points, bands at 3 k-points): 63 s on 16 vCPUs (AMD EPYC).", "Our DFT code, r²SCAN single point with band energies (8 atoms, 5×5×5 k-mesh, bands at 4 k-points): 11 s on 4 vCPUs (AMD EPYC).", "Our DFT code, r²SCAN DFPT Γ-point phonons, permittivity and Born charges with their ground state (8 atoms, 128 k-points, further k-points of its own for the field's response): 97 s on 16 vCPUs (AMD EPYC).", "pydefect, finite-size charge corrections, 9 runs: 2 s each on 4 vCPUs, summing to 18 s.", "Its runs, timed or not, include those on the perfect crystal, and any on an element, but not those behind its hull of competing phases."]}}